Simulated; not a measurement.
{"material": "amorphous Si₀.₇Al₀.₃O₁.₅₉N₀.₁₈ on 4H-SiC", "family": "amorphous insulators on GaN and silicon carbide", "design": {"channel": "4H-SiC", "host": "Si", "guest": "Al", "share": 0.3, "nitrogen": 0.1}, "what": "band alignment of amorphous Si₀.₇Al₀.₃O₁.₅₉N₀.₁₈ on 4H-SiC(0001)", "method": "The line-up is the mean of 10 stacks in r²SCAN, and the insulator's edges are the median of 6 vibrating cells in dielectric-dependent PBE0. All were quenched with the learned potential PET-MAD. The channel's edges are HSE06's, with spin–orbit coupling. The code is our DFT code, but for the channel's lattice and spin–orbit shift and the permittivity, which are VASP's. The interfaces are abrupt, with no interlayer. A stack has a gap if r²SCAN gives it over 0.3 eV at its one k-point. The others are averaged in, and the barriers are unsound if they are the majority. The optical permittivity is from r²SCAN in VASP.", "check_against_measurements": {"summary": "Barriers for holes were compared with 18 photoemission values from three groups, mostly of simple oxides on GaN. A change of insulator within one group's values was 0.63 eV off, against 1.03 eV for predicting no change, but among the metal oxides alone it was hardly better than predicting no change. Barriers for electrons failed the same check (1.6 eV off, no better than no change), and oxynitrides, the interface's own dipole and the other properties are unchecked.", "properties": {"barrier for holes": {"bar": "missed, with an error in a change of 0.63 eV, where 0.5 was allowed and predicting no change gives 1.03", "least_change_taken_as_resolved": "0.65 eV"}}, "failed": {"barrier for electrons": "an error in a change of 1.63 eV, against a bar of 0.50 and 1.60 for predicting no change"}}, "known_limit": "Against 12 measured cases on GaN and SiC, ten of this method's conduction edges were within about 0.8 eV, as often high as low. MgO's was about 3 eV too low, and that of an oxide of Al and Ti 1.5 eV too high. So a change in the barrier for electrons between insulators was no better than predicting none.", "caveats": ["By our own rule, a cell is partly crystallised if its cations' strongest Bragg peak is over half a perfect crystal's. Glassy ones have 0.15 to 0.4 of it, and some lie between.", "The hybrid's gaps of these glasses can miss those of real films by about 2 eV either way. Silica's is 9.9 eV against a measured 8.9 (Afanas'ev and Stesmans, 2000), and MgO's barriers on GaN are 2.3 eV for holes and 0.1 for electrons, against a measured 1.2 and 2.8 (Supardan and colleagues, 2019)."], "against_photoemission": "This very pair wasn't compared. In the check's SiO₂ on 4H-SiC, the insulator's conduction edge over the channel's valence edge is 0.13 eV above one group's measured value, and the barrier for holes is 0.88 eV above one group's measured value. Nitrogen moves the valence edge, and this design may miss by another amount.", "percent_of_stacks_with_a_gap": 70.0, "channel_gap_ev": 3.137, "values": {"electron_barrier_ev": 2.504, "hole_barrier_ev": 2.444, "insulator_gap_ev": 8.084, "density_g_cm3": 2.367, "optical_permittivity": 2.336}, "standard_errors_of_sampling": {"electron_barrier_ev": 0.287, "hole_barrier_ev": 0.275, "insulator_gap_ev": 0.257, "density_g_cm3": 0.037, "optical_permittivity": 0.023}, "partly_crystallised_but_counted_with_the_rest": {"stacks": "0 of 10", "cells_of_the_glass": "0 of 6"}, "definitions": "The barrier for holes is the channel's valence edge less the insulator's, and that for electrons is the insulator's conduction edge less the channel's. By our own rule, the glass's valence edge passes over one filled level for every 20 anions, which in oxides usually puts it 0.2 to 0.7 eV under the highest, and with nitrogen can put it further. Its conduction edge passes over up to as many empty levels that are spread over fewer than ten atoms.", "run_times": ["r²SCAN and HSE06 on the channel's crystal in our DFT code (8 atoms): 8 s on 16 vCPUs (Intel Xeon).", "melt, quench and vibrations of the glass with PET-MAD, 6 runs (119 atoms): 1,341 to 2,160 s each on 4 vCPUs (AMD EPYC, Intel Xeon).", "r²SCAN relaxation of the glass in our DFT code, 6 runs (119 atoms): 107 to 405 s each on 16 vCPUs (AMD EPYC, Intel Xeon).", "levels of the glass in our DFT code, once with HSE06 and twice with dielectric-dependent PBE0, 6 runs (119 atoms): 224 to 442 s each on 16 vCPUs (AMD EPYC, Intel Xeon).", "melt and quench of the insulator on the channel with PET-MAD, 10 runs (290 atoms): 840 to 3,202 s each on 16 vCPUs (AMD EPYC, Intel Xeon).", "r²SCAN relaxation of the stack in our DFT code, 10 runs (386 atoms): 138 to 416 s each on 16 vCPUs (AMD EPYC, Intel Xeon)."]}